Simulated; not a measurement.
{"film": "amorphous InGaZnO₄", "gas": "CH₃OH", "bond": "Zn–O", "reaction": "Zn–O + CH₃OH → Zn–OCH₃ + H–O", "method": "Plane-wave PAW DFT in VASP 6.6.1, at Γ, in fixed periodic cells with one molecule and no spin. The learned potential PET-MAD, with D3(BJ), proposed paths from each bond's roomiest sides, chose the bonds that DFT repeats, and chose the optimiser's steps. r²SCAN+rVV10 converged every minimum and saddle on its own forces at 400 eV, and relaxed down both sides of each saddle. Vibrations, and the energies that an outcome or a doubt quotes, are also at those settings. The other energies are single points at those structures, at 600 eV and with harder PAW datasets for most non-metals, in r²SCAN+rVV10, r²SCAN, rev-vdW-DF2 and PBE0-D3(BJ), of which the last three may prefer other structures. The top and the products were also tried as a triplet and with opposed spins, in r²SCAN+rVV10.", "cells": "The film is modelled by 6 periodic cells, with no surface, which were chosen from 8 for a low energy and a wide gap. First the learned potential PET-MAD-S 1.6 quenched them from the melt at a median of about 60 K/ps, with springs to keep hot anions from pairing. r²SCAN, in an earlier build of our DFT code, then aged each by keeping whichever of over 100 local disturbances lowered it, and r²SCAN+rVV10 relaxed it to zero stress. This record uses 3 of them, with their atoms relaxed again in VASP.", "atoms_in_a_cell": {"Ga": 15, "In": 15, "O": 60, "Zn": 15}, "check_against_measurements": "These reactions missed our check against the literature, which is thin, and covers only H₂O and H₂ at Si–O, Ge–O, Si–Si and Si–N. With zero-point energies, r²SCAN+rVV10's lowest energies of reaction were 0.5 to 1.6 eV under four measured enthalpies, in silica, a sodium silicate and amorphous silicon, with one sign right. That mean error of 1.1 eV, or 530% of their size, misses both our first mark of 35% and the looser 0.3 eV that replaced it. Looking afterwards, we found each measured value between our lowest and typical ones, so these quickly made cells' most strained bonds are probably weaker than those that such measurements see. Only two of three measured orders were right, as H₂ came out harder to free from silicon than from its nitride. Two barriers met their mark of 25% on average, which says little: H₂'s release from silicon was 36% too high, and SiO₂'s typical barrier for H₂O matched a value that a model only extrapolates from the growth of cracks.", "known_errors": "In 14 such reactions of small molecules, all four functionals put the top too low against CCSD(T), by 0.16 to 0.23 eV on average (12 to 18%). So their agreement doesn't bound the error, and a rate may be 10³ to 10⁴ times too high at 25 °C, though tunnelling would raise the true one. Their energies of reaction were 0.03 to 0.05 eV off (4 to 8%). At 26 bonds in films, none of them a sulphide or selenide, our second DFT code agreed in r²SCAN+rVV10 to about 0.01 eV (1 to 2%). So did a 2×2×2 mesh, but for In₂O₃ and silicon's Si–Si, where it was 0.05 to 0.08 eV higher (3 to 13%). The search can miss the molecule's lowest pose near a bond, which leaves a barrier too low. The rest is by the learned potential. In a cell twice as wide, tops moved by 0.05 eV on average (3%) and products by 0.08 eV (13%), mostly down. The choice of random bonds leaves a typical value unsure by about 0.2 eV (11% of a top, and 27% of an energy of reaction), and a lowest value depends on these cells' few most strained bonds. The search is less sure in a film with a metal. In three of six such cases, twice the effort found a top or products 0.3 to 0.4 eV lower (about half the lowest values' mean size). It moved medians by up to 0.4 eV (45% of their mean size) for H₂O, and by up to 1.9 eV (160%) for HBr in Al₂O₃, so a large molecule's typical values in a dense film mean little.", "definitions": "The molecule H–Y splits across one of the film's bonds M–X, to give M–Y and X–H. Here M is Zn, X is O, and Y is the molecule's O. At a metal, Y usually ends among several cations, of which M is only one and needn't be the nearest, so a film's different bonds can give much the same products. Energies over the free gas include the strain of making room in a cell of fixed volume, which a surface would spare, and which can outweigh the bonds' own energies in a dense film or for a large molecule. The molecule reacts alone, inside the film. A second molecule, a surface, a charge or a radical can lower the barrier greatly. Other reactions, as where H goes to an atom that isn't bonded to M, weren't searched, and may be easier or end lower. These products too may lie lower once they have moved further apart. The top is the path's highest saddle, and the barrier counts from the lowest minimum found before it, which is usually the intact molecule near the bond or bound to M. Its way through the film to that minimum isn't included, and may be the slower step. The potential also proposed other forms of the molecule and of the products near the path's two ends, and the ways between those and the path weren't followed. The energy of reaction is that of the products' lowest form found. Where the film relaxed lower once the gas was taken away, energies count from that. Rates are for one bond, by harmonic transition-state theory, with no tunnelling or back reaction. Only the molecule, M, X and X's own H vibrate, none more softly than 60 cm⁻¹. A prefactor goes with the barrier as given, and so holds the zero-point term. The rate at 1 bar is the rate once there times the chance that a molecule is there, in equilibrium with an ideal gas, and free energies have each gas at 1 bar. The film needn't last at these temperatures.", "search": "The cells have 167 such bonds. The potential searched 24 at random, and 24 more whose tops or products were their cell's lowest in a quicker look at the rest. At the random ones it found the molecule falling apart once it was put there at 9, the molecule splitting at another bond first at 6, a saddle at 5 and products that didn't last at 4. Those counts aren't DFT's.", "summary_eV": {"the lowest top over the free gas": {"r²SCAN+rVV10": 0.76, "r²SCAN": 1.33, "rev-vdW-DF2": 1.19, "PBE0-D3(BJ)": 0.95, "note": "Of the 6 bonds studied, the molecule falls apart from a start with the bond already open at 2, falls apart with no barrier once it's put there at 1 and splits at another bond first at 1. The lowest start from which it falls apart lies about 1.0 eV over the free gas, in r²SCAN+rVV10. By the potential, the molecule splits at another bond first at 6 of 24 random bonds, so it may have easier ways to react. The path's stretches weren't all joined by saddles' own descents, so it may have a further hump."}, "the barrier at the bond with the lowest top": {"r²SCAN+rVV10": 0.01, "r²SCAN": 0.02, "rev-vdW-DF2": 0.02, "PBE0-D3(BJ)": 0.02, "note": "Of the 6 bonds studied, the molecule falls apart from a start with the bond already open at 2, falls apart with no barrier once it's put there at 1 and splits at another bond first at 1. By the potential, the molecule splits at another bond first at 6 of 24 random bonds, so it may have easier ways to react. The path's stretches weren't all joined by saddles' own descents, so it may have a further hump."}, "the lowest energy of reaction": {"r²SCAN+rVV10": 0.08, "r²SCAN": 0.65, "rev-vdW-DF2": 0.46, "PBE0-D3(BJ)": 0.31, "note": "M and X stay bonded."}, "a typical top over the free gas": {"note": "Of the 3 typical bonds studied, the molecule falls apart from a start with the bond already open at 1 and falls apart with no barrier once it's put there at 1."}, "a typical barrier": {"note": "None is given at a metal, where it would mostly measure dragging a bound molecule from another cation to a crowded bond."}, "a typical energy of reaction": {"r²SCAN+rVV10": 2.19, "r²SCAN": 2.75, "rev-vdW-DF2": 2.64, "PBE0-D3(BJ)": 2.38, "note": "It's over 3 bonds. The potential found a path of this reaction's own at only 14 of 24 random bonds. M and X stay bonded at 1 of them. A doubt at one of them: With the gas taken from the path's start, the film relaxes to a form 0.30 eV over its first, so energies over the bare film may be too high by as much. A doubt at one of them: With the gas taken from the path's start, the film relaxes to a form 0.82 eV over its first, so energies over the bare film may be too high by as much."}}, "methods_agree_on": {"the sign of the lowest energy of reaction": true, "the sign of a typical energy of reaction": true, "the order of the bonds' tops": true, "the order of their energies of reaction": false}, "bonds": [{"cell": 1, "atoms_M_and_X": [92, 42], "chosen_for": "being typical", "outcome": "The path has one saddle. The products' lowest form is 1.17 eV under the path's own end.", "over_the_free_gas_and_the_bare_film_eV": {"before the top": {"r²SCAN+rVV10": 3.3, "r²SCAN": 3.88, "rev-vdW-DF2": 3.58, "PBE0-D3(BJ)": 3.51}, "top": {"r²SCAN+rVV10": 3.62, "r²SCAN": 4.2, "rev-vdW-DF2": 3.9, "PBE0-D3(BJ)": 3.8}, "products": {"r²SCAN+rVV10": 2.4, "r²SCAN": 2.98, "rev-vdW-DF2": 2.77, "PBE0-D3(BJ)": 2.79}}, "barrier_eV": {"r²SCAN+rVV10": 0.32, "r²SCAN": 0.32, "rev-vdW-DF2": 0.32, "PBE0-D3(BJ)": 0.29}, "r²SCAN+rVV10": {"zero-point_energies_to_add_eV": {"before the top": 0.11, "top": 0.11, "products": 0.08}, "top's_imaginary_wavenumber_with_the_rest_of_the_film_held_per_cm": 188, "bare_film": {"M's_neighbours_Å": "O 1.99, O 2.01, O 2.01, O 2.09, O 2.26", "X's_neighbours_Å": "Zn 1.90, Ga 1.91, Zn 1.93, Zn 1.99", "angles_at_X_from_M_degrees": [101, 105, 132], "distances_Å": {"M–X": 1.99}, "Bader_charges": {"M": 1.33, "X": -1.26}, "gap_at_Γ_eV": {"r²SCAN+rVV10": 1.49, "PBE0-D3(BJ)": 3.42}}, "before the top": {"distances_Å": {"M–X": 2.26, "M–Y": 2.04, "Y–H": 1.07, "X–H": 2.27}, "Bader_charges": {"M": 1.31, "X": -1.27, "Y": -1.22, "H": 0.63}, "Y's_neighbours_Å": "H 1.07, C 1.42, Zn 2.04", "other_bonds_changed": {"made": {"Ga–O": 3, "In–O": 1, "O–Zn(M)": 1}, "parted": {"Ga–O": 1, "In–O": 1, "O–Zn(M)": 2}}, "gap_at_Γ_eV": {"r²SCAN+rVV10": 1.49, "PBE0-D3(BJ)": 3.39}}, "top": {"distances_Å": {"M–X": 2.8, "M–Y": 2.04, "Y–H": 1.01, "X–H": 1.55}, "Bader_charges": {"M": 1.28, "X": -1.28, "Y": -1.2, "H": 0.64}, "other_bonds_changed": {"made": {"Ga–O": 3, "In–O": 1, "O–Zn(M)": 1}, "parted": {"Ga–O": 1, "O–Zn(M)": 2}}, "gap_at_Γ_eV": {"r²SCAN+rVV10": 1.52, "PBE0-D3(BJ)": 3.4}}, "products": {"distances_Å": {"M–X": 3.89, "M–Y": 1.93, "Y–H": 2.61, "X–H": 0.98}, "Bader_charges": {"M": 1.31, "X": -1.26, "Y": -1.2, "H": 0.63}, "Y's_neighbours_Å": "C 1.41, Zn 1.93, In 2.51", "other_bonds_changed": {"made": {"Ga–O": 4, "In–O": 6, "O–Zn": 3, "O(X)–Zn": 1}, "parted": {"Ga–O": 4, "Ga–O(X)": 1, "In–O": 2, "O–Zn": 2, "O–Zn(M)": 1}}, "gap_at_Γ_eV": {"r²SCAN+rVV10": 1.24, "PBE0-D3(BJ)": 3.12}}, "atoms_about_M_at_the_top_Å": "Zn(M) 0.00 0.00 0.00; O 1.52 -1.13 0.39; O -1.03 -0.06 -1.69; O -1.52 -0.98 0.87; O(Y) -0.27 1.14 1.66; H(H) -0.87 1.71 1.07; O 1.75 1.56 -1.40; Zn 2.69 0.49 -0.05; O(X) -0.81 2.67 -0.14; Zn -2.80 -0.37 -0.58; Ga -1.10 -2.73 0.37; H 1.49 2.21 1.43; Zn -1.77 1.95 -1.58; C 0.63 2.16 2.09; O 1.56 -0.08 2.87; Zn 0.87 3.30 -0.82; H 0.13 3.12 2.11; H 0.94 1.96 3.10; O -2.21 2.71 2.17; Ga -1.49 4.06 1.06; O -3.16 4.16 0.29; O -0.52 5.28 -0.21", "rates": {"25 °C": {"log10_prefactor_per_s": 12.7, "log10_rate_once_there_per_s": 7.3, "log10_rate_at_1_bar_per_s": -60.2, "its_range_over_the_methods": [-70.0, -60.2], "free_energy_of_reaction_eV": 3.03}, "400 °C": {"log10_prefactor_per_s": 12.9, "log10_rate_once_there_per_s": 10.5, "log10_rate_at_1_bar_per_s": -25.2, "its_range_over_the_methods": [-29.5, -25.2], "free_energy_of_reaction_eV": 3.74}, "900 °C": {"log10_prefactor_per_s": 13.0, "log10_rate_once_there_per_s": 11.6, "log10_rate_at_1_bar_per_s": -13.2, "its_range_over_the_methods": [-15.7, -13.2], "free_energy_of_reaction_eV": 4.65}}}, "doubts": ["Some of these results are doubtful; see the notes after them."], "notes_on_the_results": {"doubts": ["The path's own end is only 0.06 eV under its top, so the way on to the products' lowest form may pass higher."]}}, {"cell": 1, "atoms_M_and_X": [103, 73], "chosen_for": "being typical", "outcome": "With the bond already open, the molecule falls apart. It was let go from a structure that the potential had relaxed with the molecule held together, which is no minimum, and which r²SCAN+rVV10 at 400 eV puts about 3.0 eV over the free gas. ", "over_the_free_gas_and_the_bare_film_eV": {"products": {"r²SCAN+rVV10": 1.77, "r²SCAN": 2.32, "rev-vdW-DF2": 2.3, "PBE0-D3(BJ)": 1.84}}, "r²SCAN+rVV10": {"zero-point_energies_to_add_eV": {"products": 0.12}, "bare_film": {"M's_neighbours_Å": "O 1.93, O 1.96, O 2.01, O 2.07", "X's_neighbours_Å": "Zn 2.01, In 2.14, Zn 2.16, In 2.19", "angles_at_X_from_M_degrees": [107, 118, 127], "distances_Å": {"M–X": 2.01}, "Bader_charges": {"M": 1.27, "X": -1.28}, "gap_at_Γ_eV": {"r²SCAN+rVV10": 1.49, "PBE0-D3(BJ)": 3.42}}, "products": {"distances_Å": {"M–X": 3.46, "M–Y": 2.22, "Y–H": 3.12, "X–H": 0.98}, "Bader_charges": {"M": 1.32, "X": -1.3, "Y": -1.2, "H": 0.6}, "Y's_neighbours_Å": "C 1.43, Zn 2.02, In 2.14, Zn 2.22", "other_bonds_changed": {"made": {"In–O(Y)": 1, "In–O": 1, "O–Zn": 1, "O–Zn(M)": 1, "Zn–O(Y)": 1}, "parted": {"In–O": 1}}, "gap_at_Γ_eV": {"r²SCAN+rVV10": 1.53, "PBE0-D3(BJ)": 3.46}}, "atoms_about_M_in_the_products_Å": "Zn(M) 0.00 0.00 0.00; O -1.46 -0.94 -0.99; O 1.47 0.55 1.35; O 0.90 1.30 -1.44; O(Y) -0.57 -1.79 1.19; O -1.41 1.73 -0.04; O 1.00 -1.63 -1.62; H(H) -1.68 1.08 1.74; H -2.37 -0.81 1.58; C -1.99 -1.80 1.35; In -0.37 -3.01 -0.55; In -2.98 0.42 -0.70; H -2.51 -2.16 0.47; O 2.10 -2.15 1.64; O(X) -2.09 0.89 2.61; Zn 0.60 -2.10 2.82; H -2.24 -2.45 2.19; In -1.83 -0.81 4.19; O -1.04 -2.84 3.76; In -1.80 2.53 3.91; Zn -4.69 0.15 2.42; O -3.86 -1.25 3.61; O -4.76 2.03 2.58; O -1.95 1.05 5.36", "rates": {"25 °C": {"free_energy_of_reaction_eV": 2.45}, "400 °C": {"free_energy_of_reaction_eV": 3.19}, "900 °C": {"free_energy_of_reaction_eV": 4.13}}}, "doubts": ["Some of these results are doubtful; see the notes after them."], "notes_on_the_results": {"doubts": ["With the gas taken from the path's start, the film relaxes to a form 0.30 eV over its first, so energies over the bare film may be too high by as much."]}}, {"cell": 3, "atoms_M_and_X": [94, 38], "chosen_for": "being typical", "outcome": "Once put beside the bond, the molecule falls apart with no barrier. It was let go from a structure that the potential had relaxed with the molecule held together, which is no minimum, and which r²SCAN+rVV10 at 400 eV puts about 3.5 eV over the free gas. The products' lowest form is 0.39 eV under the path's own end. M and X stay bonded in the products.", "over_the_free_gas_and_the_bare_film_eV": {"products": {"r²SCAN+rVV10": 2.4, "r²SCAN": 2.96, "rev-vdW-DF2": 2.86, "PBE0-D3(BJ)": 2.53}}, "r²SCAN+rVV10": {"zero-point_energies_to_add_eV": {"products": 0.11}, "bare_film": {"M's_neighbours_Å": "O 1.94, O 1.95, O 2.04, O 2.09", "X's_neighbours_Å": "Zn 1.95, Zn 1.99, In 2.10, In 2.31", "angles_at_X_from_M_degrees": [93, 93, 127], "distances_Å": {"M–X": 1.95}, "Bader_charges": {"M": 1.31, "X": -1.27}, "gap_at_Γ_eV": {"r²SCAN+rVV10": 1.43, "PBE0-D3(BJ)": 3.34}}, "products": {"distances_Å": {"M–X": 2.04, "M–Y": 2.07, "Y–H": 3.35, "X–H": 1.01}, "Bader_charges": {"M": 1.3, "X": -1.3, "Y": -1.24, "H": 0.64}, "Y's_neighbours_Å": "C 1.40, Zn 2.07, Zn 2.15, In 2.16", "other_bonds_changed": {"made": {"Ga–O": 2, "In–O": 2, "In–O(Y)": 1, "O–Zn(M)": 2, "O–Zn": 1, "Zn–O(Y)": 1}, "parted": {"Ga–O": 2, "In–O(X)": 1, "In–O": 1, "O–Zn": 2, "O–Zn(M)": 3}}, "gap_at_Γ_eV": {"r²SCAN+rVV10": 1.38, "PBE0-D3(BJ)": 3.27}}, "atoms_about_M_in_the_products_Å": "Zn(M) 0.00 0.00 0.00; O 0.62 -1.20 -1.38; O 1.31 1.35 0.62; O(X) -1.49 1.29 0.50; O(Y) -1.34 -1.49 0.53; H -0.54 -0.39 2.07; H(H) -1.05 1.77 1.27; C -0.78 -1.42 1.82; Zn -1.02 2.03 -1.38; O 2.03 -1.58 0.89; H 0.14 -2.00 1.86; O 0.58 1.64 -2.40; O -1.85 0.46 -2.29; Zn -0.47 -2.83 -0.92; H -1.48 -1.73 2.59; O -0.42 2.43 2.61; Zn 0.90 3.24 1.39; In -3.29 0.63 1.56; O -2.32 -2.52 -1.66; O -3.97 -0.76 -0.36; O 0.17 -4.07 0.41; In -3.19 -2.58 0.32; O -2.34 0.69 3.44; O -1.89 3.67 -1.06; O -3.81 -1.41 2.09; O -2.37 -3.88 1.93; O -0.99 4.66 1.34; Ga -1.63 3.78 2.82", "rates": {"25 °C": {"free_energy_of_reaction_eV": 3.09}, "400 °C": {"free_energy_of_reaction_eV": 3.85}, "900 °C": {"free_energy_of_reaction_eV": 4.83}}}, "doubts": ["Some of these results are doubtful; see the notes after them."], "notes_on_the_results": {"doubts": ["With the gas taken from the path's start, the film relaxes to a form 0.82 eV over its first, so energies over the bare film may be too high by as much."]}}, {"cell": 3, "atoms_M_and_X": [96, 89], "chosen_for": "a low top", "outcome": "The path has 2 saddles. The molecule rests on another atom than M, and the barrier includes its move from there, where it may split more easily. With the rest of the film held, the reacting atoms have no unstable vibration at the top, so their softest stands in for it, and any rate is rougher.", "over_the_free_gas_and_the_bare_film_eV": {"before the top": {"r²SCAN+rVV10": 0.75, "r²SCAN": 1.31, "rev-vdW-DF2": 1.17, "PBE0-D3(BJ)": 0.93}, "top": {"r²SCAN+rVV10": 0.76, "r²SCAN": 1.33, "rev-vdW-DF2": 1.19, "PBE0-D3(BJ)": 0.95}, "products": {"r²SCAN+rVV10": 0.41, "r²SCAN": 0.98, "rev-vdW-DF2": 0.91, "PBE0-D3(BJ)": 0.55}}, "barrier_eV": {"r²SCAN+rVV10": 0.01, "r²SCAN": 0.02, "rev-vdW-DF2": 0.02, "PBE0-D3(BJ)": 0.02}, "r²SCAN+rVV10": {"zero-point_energies_to_add_eV": {"before the top": 0.08, "top": 0.11, "products": 0.1}, "each_step's_start,_saddle_and_end_over_the_path's_start,_at_the_search's_settings,_eV": [[0.0, 0.02, 0.01], [0.0, 0.0, -0.3]], "bare_film": {"M's_neighbours_Å": "O 1.97, O 1.97, O 1.98, O 2.11", "X's_neighbours_Å": "Zn 1.96, Zn 1.97, In 2.18, In 2.55", "angles_at_X_from_M_degrees": [84, 113, 166], "distances_Å": {"M–X": 1.97}, "Bader_charges": {"M": 1.29, "X": -1.28}, "gap_at_Γ_eV": {"r²SCAN+rVV10": 1.43, "PBE0-D3(BJ)": 3.34}}, "before the top": {"distances_Å": {"M–X": 2.08, "M–Y": 2.58, "Y–H": 1.05, "X–H": 1.47}, "Bader_charges": {"M": 1.3, "X": -1.3, "Y": -1.26, "H": 0.65}, "Y's_neighbours_Å": "H 1.05, C 1.41, Zn 2.03", "other_bonds_changed": {"made": {"Zn–O(Y)": 1}}, "gap_at_Γ_eV": {"r²SCAN+rVV10": 1.41, "PBE0-D3(BJ)": 3.33}}, "top": {"distances_Å": {"M–X": 2.11, "M–Y": 2.3, "Y–H": 1.0, "X–H": 1.79}, "Bader_charges": {"M": 1.31, "X": -1.3, "Y": -1.24, "H": 0.66}, "other_bonds_changed": {"made": {"Zn–O(Y)": 1}}, "gap_at_Γ_eV": {"r²SCAN+rVV10": 1.44, "PBE0-D3(BJ)": 3.35}}, "products": {"distances_Å": {"M–X": 2.53, "M–Y": 2.04, "Y–H": 1.72, "X–H": 0.99}, "Bader_charges": {"M": 1.31, "X": -1.32, "Y": -1.23, "H": 0.65}, "Y's_neighbours_Å": "C 1.41, Zn 2.04, Zn 2.16", "other_bonds_changed": {"made": {"Zn–O(Y)": 1}}, "gap_at_Γ_eV": {"r²SCAN+rVV10": 1.47, "PBE0-D3(BJ)": 3.39}}, "atoms_about_M_at_the_top_Å": "Zn(M) 0.00 0.00 0.00; O -0.27 -0.02 1.93; O 1.07 1.73 0.17; O 1.12 -1.63 -0.59; O(X) -1.63 -0.79 -1.09; O(Y) -0.21 1.16 -1.97; H(H) -0.79 0.38 -2.15; H 1.68 0.25 -2.08; Zn -0.29 -1.99 -1.95; C 1.11 1.09 -2.49; H 1.60 2.04 -2.24; In -3.40 -0.54 0.27; H 1.06 1.04 -3.56; O 0.09 -1.17 -3.68; O -2.49 2.53 -2.05; Zn -0.87 2.92 -3.03; In -3.28 -1.75 -2.52; O 0.17 4.12 -1.83; O -3.72 -2.60 -0.57; O -4.36 -0.07 -1.58; O -2.73 -0.29 -4.09; O -0.37 2.18 -4.78", "rates": {"25 °C": {"log10_prefactor_per_s": 12.1, "log10_rate_once_there_per_s": 11.9, "log10_rate_at_1_bar_per_s": -11.8, "its_range_over_the_methods": [-21.5, -11.8], "free_energy_of_reaction_eV": 1.1}, "400 °C": {"log10_prefactor_per_s": 12.5, "log10_rate_once_there_per_s": 12.4, "log10_rate_at_1_bar_per_s": -3.8, "its_range_over_the_methods": [-8.1, -3.8], "free_energy_of_reaction_eV": 1.86}, "900 °C": {"log10_prefactor_per_s": 12.7, "log10_rate_once_there_per_s": 12.6, "log10_rate_at_1_bar_per_s": -0.9, "its_range_over_the_methods": [-3.4, -0.9], "free_energy_of_reaction_eV": 2.84}}}, "doubts": ["Some of these results are doubtful; see the notes after them."], "notes_on_the_results": {"doubts": ["The path's stretches weren't all joined by saddles' own descents, so it may have a further hump."]}}, {"cell": 3, "atoms_M_and_X": [99, 87], "chosen_for": "a low top", "outcome": "With the bond already open, the molecule falls apart. It was let go from a structure that the potential had relaxed with the molecule held together, which is no minimum, and which r²SCAN+rVV10 at 400 eV puts about 1.0 eV over the free gas. ", "over_the_free_gas_and_the_bare_film_eV": {"products": {"r²SCAN+rVV10": 0.55, "r²SCAN": 1.12, "rev-vdW-DF2": 0.92, "PBE0-D3(BJ)": 0.73}}, "r²SCAN+rVV10": {"zero-point_energies_to_add_eV": {"products": 0.13}, "bare_film": {"M's_neighbours_Å": "O 1.92, O 1.97, O 1.98, O 2.05", "X's_neighbours_Å": "Ga 1.86, Ga 1.95, Zn 2.05, Zn 2.05", "angles_at_X_from_M_degrees": [99, 113, 126], "distances_Å": {"M–X": 2.05}, "Bader_charges": {"M": 1.31, "X": -1.29}, "gap_at_Γ_eV": {"r²SCAN+rVV10": 1.43, "PBE0-D3(BJ)": 3.34}}, "products": {"distances_Å": {"M–X": 3.06, "M–Y": 1.88, "Y–H": 1.54, "X–H": 1.01}, "Bader_charges": {"M": 1.29, "X": -1.33, "Y": -1.22, "H": 0.65}, "Y's_neighbours_Å": "C 1.41, Zn 1.88, Ga 2.02", "other_bonds_changed": {"made": {"Ga–O": 1, "Ga–O(Y)": 1, "O–Zn(M)": 1}, "parted": {"O–Zn(M)": 1}}, "gap_at_Γ_eV": {"r²SCAN+rVV10": 1.5, "PBE0-D3(BJ)": 3.39}}, "atoms_about_M_in_the_products_Å": "Zn(M) 0.00 0.00 0.00; O(Y) 0.03 -0.18 1.87; O -0.12 -1.06 -1.58; O -1.20 1.56 -0.51; O 1.91 0.57 -0.41; H(H) 0.64 -1.55 1.51; O -1.54 -1.93 1.17; H 1.77 0.89 1.93; C 0.92 0.69 2.54; Zn 1.54 0.08 -2.35; In -1.66 0.27 -2.31; O(X) 0.90 -2.52 1.49; H 0.39 1.62 2.78; Ga -1.64 -0.83 2.81; Ga -0.73 -3.50 0.38; H 1.30 0.23 3.46; O 0.63 -3.81 -0.87; Zn 2.19 -3.51 0.34; O -1.30 0.62 4.06; Ga 1.01 -2.80 3.33; O -0.22 -1.68 4.14; O 2.83 -2.59 3.50; O -0.47 -5.01 1.39; O 2.55 -4.99 1.50", "rates": {"25 °C": {"free_energy_of_reaction_eV": 1.25}, "400 °C": {"free_energy_of_reaction_eV": 2.01}, "900 °C": {"free_energy_of_reaction_eV": 2.99}}}}, {"cell": 3, "atoms_M_and_X": [103, 58], "chosen_for": "low products", "outcome": "By the potential, the molecule splits at another bond first, so only these products are given, as DFT relaxed them from the potential's. M and X stay bonded in the products.", "over_the_free_gas_and_the_bare_film_eV": {"products": {"r²SCAN+rVV10": 0.08, "r²SCAN": 0.65, "rev-vdW-DF2": 0.46, "PBE0-D3(BJ)": 0.31}}, "r²SCAN+rVV10": {"zero-point_energies_to_add_eV": {"products": 0.08}, "bare_film": {"M's_neighbours_Å": "O 1.97, O 1.98, O 1.99, O 2.17, O 2.28", "X's_neighbours_Å": "Ga 1.90, Zn 1.94, Zn 1.99, In 2.27", "angles_at_X_from_M_degrees": [88, 104, 137], "distances_Å": {"M–X": 1.99}, "Bader_charges": {"M": 1.31, "X": -1.28}, "gap_at_Γ_eV": {"r²SCAN+rVV10": 1.43, "PBE0-D3(BJ)": 3.34}}, "products": {"distances_Å": {"M–X": 2.03, "M–Y": 2.17, "Y–H": 4.13, "X–H": 1.0}, "Bader_charges": {"M": 1.32, "X": -1.32, "Y": -1.23, "H": 0.65}, "Y's_neighbours_Å": "C 1.38, Ga 1.87, Zn 2.17", "other_bonds_changed": {"made": {"Ga–O": 4, "Ga–O(Y)": 1, "In–O": 1, "O–Zn": 1}, "parted": {"Ga–O": 3, "O(X)–Zn": 1, "O–Zn": 1}}, "gap_at_Γ_eV": {"r²SCAN+rVV10": 1.49, "PBE0-D3(BJ)": 3.41}}, "atoms_about_M_in_the_products_Å": "Zn(M) 0.00 0.00 0.00; O 0.95 -1.52 -0.74; O 1.26 1.41 -0.69; O(X) -0.23 0.55 1.94; O -1.55 1.12 -0.73; O(Y) -1.41 -1.62 -0.29; H(H) 0.57 1.15 2.04; Zn 1.18 -0.73 -2.47; In -2.32 1.27 1.34; Zn -1.81 0.01 -2.42; Ga -0.31 -3.13 -0.21; C -2.74 -1.73 0.05; Ga 2.66 2.01 0.26; H -3.27 -0.78 0.08; O 2.14 1.79 2.03; O -0.31 -2.29 2.63; Ga -0.62 -0.65 3.47; O -2.56 -0.49 2.65; H -2.81 -2.24 1.02; O -1.38 3.31 1.50; H -3.30 -2.38 -0.65; O -2.19 -1.83 -2.99; In 2.98 0.33 3.38; O 1.12 -0.16 4.47; Zn -0.06 3.75 2.75", "rates": {"25 °C": {"free_energy_of_reaction_eV": 0.73}, "400 °C": {"free_energy_of_reaction_eV": 1.48}, "900 °C": {"free_energy_of_reaction_eV": 2.45}}}}], "run_times": ["r²SCAN+rVV10 relaxation of the film alone, in VASP, 3 runs (105 atoms): 842 to 3,823 s each on 16 vCPUs (AMD EPYC).", "a search for the reaction's paths with the learned potential PET-MAD and D3(BJ), 3 runs (111 atoms): 3,948 to 6,283 s each on 8 vCPUs (AMD EPYC, Intel Xeon).", "r²SCAN+rVV10 search for the saddle and its two sides, in VASP, with the learned potential PET-MAD choosing the steps, 5 runs (111 atoms): 2,213 to 10,340 s each on 16 vCPUs (AMD EPYC, Intel Xeon).", "r²SCAN+rVV10 relaxation of the products, in VASP, with the learned potential PET-MAD choosing the steps, 6 runs (111 atoms): 709 to 1,478 s each on 16 vCPUs (AMD EPYC, Intel Xeon).", "single points in r²SCAN+rVV10, then rev-vdW-DF2, then r²SCAN, then PBE0-D3(BJ), in VASP, 13 runs (6 to 111 atoms): 226 to 16,462 s each on 16 vCPUs (AMD EPYC, Intel Xeon).", "r²SCAN+rVV10 vibrations of the reacting atoms, by finite differences, in VASP, 16 runs (105 to 111 atoms): 2,101 to 12,594 s each on 16 vCPUs (AMD EPYC, Intel Xeon).", "r²SCAN+rVV10 single points with no spin, opposed spins and as a triplet, in VASP, 8 runs (111 atoms): 1,614 to 5,060 s each on 16 vCPUs (AMD EPYC, Intel Xeon).", "r²SCAN+rVV10 relaxation of the film once the gas is taken out, in VASP, with the learned potential PET-MAD choosing the steps, 6 runs (105 atoms): 1,057 to 5,282 s each on 16 vCPUs (AMD EPYC, Intel Xeon).", "r²SCAN+rVV10 relaxation and vibrations of the free gas, in VASP (6 atoms): 964 s on 16 vCPUs (AMD EPYC)."]}